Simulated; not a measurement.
{"formula": "Be2SnSiP4", "space_group": "I-4", "property": "Raman spectrum", "method": {"name": "harmonic modes at Γ, from force constants, Born charges and Raman tensors by perturbation theory in r²SCAN, with Placzek's formula for a powder's areas at 532 nm and 300 K, off resonance", "program": "The DFT code, with our own scripts for the modes, their symmetries and their areas", "known_error": "In our tests on 40 insulators, half of 110 measured Raman lines were met within 1.4%, and nine in ten within 7%; the line of largest area was the one that is measured strongest in 8 of 10 crystals (whose spectra we took from memory), and no efficiency was set against a measured one."}, "notes": ["Strongest means of largest area. Widths aren't calculated, and a narrow line may stand taller.", "Only a few kinds of bond are examined in naming a mode's motion, so it may also stretch others.", "The values leave out spin–orbit coupling.", "The remaining notes are on the crystal's structure and ground state.", "The gap in r²SCAN is typically 20 to 30% too narrow, by our tests."], "caution": "Some of these results are doubtful; see the notes after them.", "structure": {"cell": {"a": 5.262, "c": 10.539}, "sites": [["Be", "2a", 0, 0, 0], ["Be", "2c", 0, 0.5, 0.25], ["Sn", "2b", 0, 0, 0.5], ["Si", "2d", 0, 0.5, 0.75], ["P", "8g", 0.2187, 0.2283, 0.1327]], "relaxed_in": "r²SCAN", "starting_structure": "a calculated one from the Open Quantum Materials Database"}, "values": {"lines_allowed_by_symmetry": 15, "strongest_line_cm-1": 331, "strongest_line_percent_of_area": 45, "strongest_line_efficiency_1e-9_per_cm_per_sr": 6300, "total_efficiency_1e-9_per_cm_per_sr": 14000, "lines": [{"frequency_cm-1": 140, "symmetry": "E", "area_percent_of_strongest": 3, "kinetic_energy_and_motion": "P 41%, Sn 39%, Si 16%"}, {"frequency_cm-1": 164, "symmetry": "B", "area_percent_of_strongest": 13, "kinetic_energy_and_motion": "Sn 46%, P 39%"}, {"frequency_cm-1": 240, "symmetry": "E", "area_percent_of_strongest": 9, "kinetic_energy_and_motion": "P 76%"}, {"frequency_cm-1": 248, "symmetry": "B", "area_percent_of_strongest": 3, "kinetic_energy_and_motion": "P 56%, Si 30%"}, {"frequency_cm-1": 319, "symmetry": "A", "area_percent_of_strongest": 1, "kinetic_energy_and_motion": "P 100%"}, {"frequency_cm-1": 331, "symmetry": "A", "area_percent_of_strongest": 100, "kinetic_energy_and_motion": "P 100%"}, {"frequency_cm-1": 347, "symmetry": "E", "area_percent_of_strongest": 9, "kinetic_energy_and_motion": "P 76%, Sn 17%"}, {"frequency_cm-1": 373, "symmetry": "A", "area_percent_of_strongest": 18, "kinetic_energy_and_motion": "P 100%"}, {"frequency_cm-1": 378, "symmetry": "B", "area_percent_of_strongest": 37, "kinetic_energy_and_motion": "P 83%"}, {"frequency_cm-1": 446, "symmetry": "B", "area_percent_of_strongest": 2, "kinetic_energy_and_motion": "P 50%, Si 44%; stretches Si–P"}, {"frequency_cm-1": 455, "symmetry": "E", "area_percent_of_strongest": 4, "kinetic_energy_and_motion": "Si 58%, P 30%; stretches Si–P"}, {"frequency_cm-1": 498, "symmetry": "E", "area_percent_of_strongest": 3, "kinetic_energy_and_motion": "Be 83%; stretches Be–P"}, {"frequency_cm-1": 552, "symmetry": "B", "area_percent_of_strongest": 5, "kinetic_energy_and_motion": "Be 77%; stretches Be–P"}, {"frequency_cm-1": 554, "symmetry": "E", "area_percent_of_strongest": 15, "kinetic_energy_and_motion": "Be 77%, P 21%; stretches Be–P"}, {"frequency_cm-1": 598, "symmetry": "B", "area_percent_of_strongest": 1, "kinetic_energy_and_motion": "Be 84%, P 16%; stretches Be–P"}], "optical_modes_by_where_symmetry_allows_them": {"Raman": "3A", "Raman and infrared": "6B + 6E"}, "mean_electronic_permittivity": 9.33}, "ground_state": {"method": "r²SCAN", "program": "dft", "energy_above_hull_meV_per_atom": 18, "magnetic_order": "none"}, "notes_on_the_results": {"notes": ["In the vibration at 331 cm⁻¹, with the largest move of an atom taken as 0.1 Å, the first-order changes of length include +0.04 to +0.06 Å for Be–P (2.17 to 2.21 Å long, and changing most at 2.17), −0.05 Å for Si–P (2.27 Å long) and −0.07 Å for Sn–P (2.49 Å long).", "With a least direct gap of only 1.55 eV in r²SCAN, the Raman strengths are rough, and in our test a gap of 1.2 eV gave ZnO the wrong strongest line. They grow fast as a gap narrows, so any error in the gap shows in them, and a laser of 2.33 eV that is near the real gap, or above it, gives other strengths, by resonance.", "Polar modes are given at their transverse frequencies, with only the Raman area that is scattered within about 15 cm⁻¹ of those. Their longitudinal and oblique waves scatter at other frequencies, up to 614 cm⁻¹, and are left out of the lines, the total and the shares.", "A separate calculation of its harmonic spectrum, by frozen waves, found no imaginary mode at its own wavevectors."]}, "run_times": {"this_property": ["r²SCAN DFPT Γ-point phonons, permittivity and Born charges with their ground state (8 atoms, 5×5×5 k-mesh, 7×7×7 k-mesh for the density and further k-points of its own for the field's response): 35 s on 16 vCPUs (AMD EPYC).", "r²SCAN DFPT Raman tensors and χ⁽²⁾ with their ground state (8 atoms, 5×5×5 k-mesh, 8×8×8 k-mesh for the density and further k-points of its own for the field's response): 1.7 min on 16 vCPUs (AMD EPYC).", "Together these used 36 vCPU-minutes."]}}